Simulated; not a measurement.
{"material": "TiCu₂Al on ZnSe(001)", "family": "metallic compounds on III–V and II–VI semiconductors", "design": {"semiconductor": "ZnSe", "face": "(001)", "contact": "TiCu2Al"}, "name": "TiCu₂Al on ZnSe(001)", "semiconductor": "ZnSe", "semiconductor_face": "(001)", "contact": "TiCu2Al", "contact_structure": "relaxed from COD 1541231", "contact_space_group": "Fm-3m", "spin": "none, so any magnetic order is left out", "terminating_element": null, "segregated_element": null, "method": "Periodic cells of alternating semiconductor and contact, each with two interfaces and its own orientation of the contact, which takes the strain. The learned potential PET-MAD chose each cell's endings and arrangement. Our DFT code then relaxed all but the semiconductor's middle in r²SCAN (PAW, 480 eV). A barrier joins r²SCAN's Fermi level to the bulk's HSE06 band edges through the electrostatic potential in that middle, with spin–orbit coupling in the valence edge. It and the interface energy are means of the cell's two interfaces. The interface energy is against the bulk semiconductor and the strained contact, whose strain energy is the learned potential's, at the chemical potentials given, which are in the middle of any range that is left free, and against the pure element for any added atoms. That with no reservoir has each cell at the potentials that favour it least, of those that the two crystals allow. A relaxation has settled once its forces are under 0.12 eV/Å and the next step promises under 0.03 eV, or once they are under 0.35 eV/Å and two steps have gained under 0.03 eV.", "check_against_measurements": {"summary": "This method failed its comparison with measurements on such contacts. Against 47 published barriers of cleanly laid contacts on III–V crystals, nearly all pure metals and two on an antimony-covered face, it was 0.30 eV off (root mean square), and 0.19 eV too low on average. The difference between two contacts on one crystal was 0.22 eV off, which is worse than the 0.17 eV of predicting none, though the difference between two semiconductors under one metal did beat that. These compounds, the ordered alloys and interface energies are unchecked. So these values are this method's, and aren't known to be a real contact's.", "properties": {}}, "notes": ["every interface is clean and at 0 K; the search lets the outer 3 to 4 Å of each crystal mix, which for a reactive metal can take up most or all of the contact, as that may be only 11 Å thick", "the search is short and can miss the lowest arrangement, and the barriers have no image lowering or band bending", "the k-mesh is shifted to leave out the zone's centre, so states at a band's very edge aren't sampled; a negative barrier means that the Fermi level lies in the band, and its size is rough", "VASP supplied the band edges' small steps from the k-mesh to the true extrema, and the spin–orbit shift", "the comparison with measurements above has no II–VI crystal; in a separate one, electron barriers on ZnS, ZnTe and CdTe were nearly 0.4 eV too low"], "caution": "Some of these results are doubtful; see the notes after them.", "electron_barrier_eV": 0.84, "hole_barrier_eV": 1.45, "hse06_band_gap_eV": 2.29, "interface_energy_J_per_m2": 0.85, "interface_energy_with_no_reservoir_J_per_m2": 1.48, "values_are": "means over the cells", "cells_without_a_result": 0, "barrier_standard_error_eV": 0.17, "barrier_standard_error_is": "from these cells' scatter", "chemical_potentials_against_the_elements_eV": {"Zn": -0.85, "Se": -0.85, "Ti": -0.46, "Cu": -0.23, "Al": -0.46}, "cells": [{"contact_face": "(100)", "contact_strains_percent": [-5.2, -5.2], "area_angstrom2": 64.2, "formula": "Al16Cu31Se36Ti16Zn32", "electron_barrier_eV": 0.71, "hole_barrier_eV": 1.58, "interface_energy_J_per_m2": 0.52, "rough_electron_barriers_at_the_semiconductors_upper_and_lower_faces_from_the_field_in_its_middle_eV": [0.62, 0.8], "k_mesh": [4, 4, 1], "largest_force_eV_per_angstrom": 0.041, "relaxation_settled": true, "thickest_mixed_layer_angstrom": 0.0, "contact_atoms": 63, "contact_atoms_over_3.6_angstrom_from_the_semiconductors": 48, "structure_from_the_learned_potential": {"lattice_angstrom": [[8.015, 0.0, 0.0], [0.0, 8.015, 0.0], [1.996, 2.005, 37.953]], "species": ["Cu", "Cu", "Cu", "Cu", "Cu", "Cu", "Cu", "Cu", "Al", "Al", "Al", "Al", "Ti", "Ti", "Ti", "Ti", "Cu", "Cu", "Cu", "Se", "Se", "Se", "Se", "Zn", "Zn", "Zn", "Zn", "Se", "Se", "Se", "Se", "Zn", "Zn", "Zn", "Zn", "Se", "Se", "Se", "Se", "Zn", "Zn", "Zn", "Zn", "Se", "Se", "Se", "Se", "Zn", "Zn", "Zn", "Zn", "Se", "Se", "Se", "Se", "Zn", "Zn", "Zn", "Zn", "Se", "Se", "Se", "Se", "Zn", "Zn", "Zn", "Zn", "Se", "Se", "Se", "Se", "Zn", "Zn", "Zn", "Zn", "Se", "Se", "Se", "Se", "Zn", "Zn", "Zn", "Zn", "Se", "Se", "Se", "Se", "Cu", "Cu", "Cu", "Cu", "Ti", "Ti", "Ti", "Ti", "Al", "Al", "Al", "Al", "Cu", "Cu", "Cu", "Cu", "Cu", "Cu", "Cu", "Cu", "Ti", "Ti", "Ti", "Ti", "Al", "Al", "Al", "Al", "Cu", "Cu", "Cu", "Cu", "Cu", "Cu", "Cu", "Cu", "Ti", "Ti", "Ti", "Ti", "Al", "Al", "Al", "Al"], "cartesian_positions_angstrom": [[4.012, 4.005, -15.787], [4.011, 8.013, -15.731], [0.004, 8.012, -15.696], [0.004, 4.007, -15.679], [1.996, 1.99, -15.681], [1.995, 6.02, -15.68], [6.031, 1.992, -15.68], [6.032, 6.02, -15.68], [2.044, 4.005, -14.174], [5.981, 4.006, -14.172], [1.991, 8.014, -14.129], [6.033, 8.014, -14.129], [4.011, 6.001, -14.058], [4.011, 2.014, -14.058], [0.004, 2.062, -13.962], [0.004, 5.954, -13.962], [4.01, 8.014, -12.545], [4.01, 4.006, -12.531], [0.003, 8.015, -12.472], [0.001, 5.905, -11.391], [0.002, 2.112, -11.391], [4.01, 2.0, -11.273], [4.01, 6.013, -11.273], [6.059, 6.008, -9.916], [1.959, 2.009, -9.916], [1.96, 6.007, -9.916], [6.06, 2.008, -9.915], [1.989, 8.015, -8.517], [6.029, 8.015, -8.516], [6.02, 4.008, -8.5], [1.998, 4.009, -8.5], [4.009, 0.001, -7.098], [4.009, 4.008, -7.082], [8.017, 0.001, -7.072], [0.002, 4.008, -7.07], [4.007, 6.014, -5.68], [4.007, 2.001, -5.679], [-0.0, 6.012, -5.668], [0.0, 2.004, -5.667], [6.011, 2.004, -4.25], [6.011, 6.011, -4.25], [2.004, 2.004, -4.25], [2.004, 6.011, -4.25], [6.011, 4.007, -2.834], [6.011, 8.014, -2.834], [2.004, 4.007, -2.834], [2.004, 8.014, -2.834], [0.0, 8.014, -1.417], [0.0, 4.007, -1.417], [4.007, 8.014, -1.417], [4.007, 4.007, -1.417], [0.0, 2.004, 0.0], [0.0, 6.011, 0.0], [4.007, 2.004, 0.0], [4.007, 6.011, 0.0], [2.004, 6.011, 1.417], [2.004, 2.004, 1.417], [6.011, 6.011, 1.417], [6.011, 2.004, 1.417], [2.004, 8.014, 2.834], [2.004, 4.007, 2.834], [6.011, 8.014, 2.834], [6.011, 4.007, 2.834], [4.007, 4.007, 4.25], [4.007, 8.014, 4.25], [0.0, 4.007, 4.25], [0.0, 0.0, 4.25], [4.004, 6.01, 5.677], [4.005, 2.004, 5.677], [-0.002, 6.01, 5.677], [-0.003, 2.003, 5.676], [2.001, 2.002, 7.079], [6.009, 2.002, 7.079], [2.001, 6.01, 7.079], [6.009, 6.01, 7.079], [2.0, 4.005, 8.51], [6.007, 4.005, 8.51], [2.0, -0.002, 8.511], [6.007, -0.001, 8.511], [4.003, 4.01, 9.914], [-0.004, 4.009, 9.914], [4.003, 0.002, 9.914], [-0.004, 0.002, 9.914], [4.006, 2.004, 11.342], [4.006, 6.011, 11.342], [-0.001, 2.004, 11.342], [-0.001, 6.012, 11.342], [2.001, 6.013, 12.627], [2.001, 2.005, 12.628], [6.009, 2.005, 12.627], [6.009, 6.012, 12.628], [4.003, 6.011, 14.161], [4.004, 2.004, 14.162], [-0.004, 2.004, 14.162], [-0.003, 6.011, 14.162], [2.001, 4.008, 14.25], [6.008, 0.0, 14.249], [2.001, -0.0, 14.25], [6.008, 4.007, 14.25], [-0.002, 4.008, 15.798], [4.006, 0.0, 15.798], [-0.004, 0.0, 15.798], [4.006, 4.008, 15.798], [2.001, 2.002, 15.855], [6.007, 2.001, 15.858], [6.007, 6.01, 15.854], [2.001, 6.009, 15.858], [2.001, 0.0, 17.431], [2.001, 4.004, 17.431], [6.008, -0.004, 17.436], [6.009, 4.008, 17.435], [-0.003, 2.003, 17.436], [-0.006, 6.01, 17.439], [4.005, 2.003, 17.437], [4.008, 6.01, 17.44], [4.003, 0.003, 19.033], [4.004, 4.003, 19.033], [-0.0, 0.003, 19.033], [-0.0, 4.003, 19.033], [2.002, 2.003, 19.032], [2.002, 6.01, 19.017], [6.01, 2.002, 19.035], [6.01, 6.009, 19.049], [0.019, 6.01, 20.627], [0.005, 2.003, 20.637], [3.985, 6.01, 20.627], [3.998, 2.002, 20.636], [6.009, 0.005, 20.632], [6.009, 4.001, 20.632], [2.002, -0.002, 20.64], [2.002, 4.009, 20.641]]}, "structure_relaxed_in_r2scan": {"lattice_angstrom": [[8.015, 0.0, 0.0], [0.0, 8.015, 0.0], [1.997, 2.004, 37.997]], "species": ["Cu", "Cu", "Cu", "Cu", "Cu", "Cu", "Cu", "Cu", "Al", "Al", "Al", "Al", "Ti", "Ti", "Ti", "Ti", "Cu", "Cu", "Cu", "Se", "Se", "Se", "Se", "Zn", "Zn", "Zn", "Zn", "Se", "Se", "Se", "Se", "Zn", "Zn", "Zn", "Zn", "Se", "Se", "Se", "Se", "Zn", "Zn", "Zn", "Zn", "Se", "Se", "Se", "Se", "Zn", "Zn", "Zn", "Zn", "Se", "Se", "Se", "Se", "Zn", "Zn", "Zn", "Zn", "Se", "Se", "Se", "Se", "Zn", "Zn", "Zn", "Zn", "Se", "Se", "Se", "Se", "Zn", "Zn", "Zn", "Zn", "Se", "Se", "Se", "Se", "Zn", "Zn", "Zn", "Zn", "Se", "Se", "Se", "Se", "Cu", "Cu", "Cu", "Cu", "Ti", "Ti", "Ti", "Ti", "Al", "Al", "Al", "Al", "Cu", "Cu", "Cu", "Cu", "Cu", "Cu", "Cu", "Cu", "Ti", "Ti", "Ti", "Ti", "Al", "Al", "Al", "Al", "Cu", "Cu", "Cu", "Cu", "Cu", "Cu", "Cu", "Cu", "Ti", "Ti", "Ti", "Ti", "Al", "Al", "Al", "Al"], "cartesian_positions_angstrom": [[4.011, 4.006, -15.816], [4.011, 8.014, -15.73], [0.004, 8.014, -15.691], [0.004, 4.007, -15.671], [1.996, 1.989, -15.674], [1.995, 6.024, -15.673], [6.027, 1.989, -15.674], [6.028, 6.024, -15.674], [2.04, 4.006, -14.183], [5.982, 4.006, -14.182], [1.984, 8.014, -14.129], [6.037, 8.014, -14.129], [4.011, 5.991, -14.044], [4.011, 2.022, -14.043], [0.004, 2.093, -13.952], [0.004, 5.92, -13.951], [4.011, 8.014, -12.576], [4.01, 4.006, -12.546], [0.003, 8.014, -12.514], [0.002, 5.92, -11.378], [0.002, 2.095, -11.379], [4.01, 1.997, -11.275], [4.01, 6.017, -11.275], [6.061, 6.006, -9.924], [1.957, 2.009, -9.924], [1.958, 6.006, -9.924], [6.061, 2.008, -9.924], [1.992, 8.015, -8.507], [6.026, 8.015, -8.507], [6.018, 4.007, -8.491], [2.0, 4.007, -8.491], [4.009, 0.0, -7.102], [4.009, 4.008, -7.083], [8.016, 0.0, -7.078], [0.001, 4.008, -7.074], [4.008, 6.016, -5.67], [4.008, 1.999, -5.67], [0.0, 6.012, -5.66], [0.0, 2.002, -5.66], [6.011, 2.004, -4.25], [6.011, 6.011, -4.25], [2.004, 2.004, -4.25], [2.004, 6.011, -4.25], [6.011, 4.007, -2.834], [6.011, 8.014, -2.834], [2.004, 4.007, -2.834], [2.004, 8.014, -2.834], [0.0, 8.014, -1.417], [0.0, 4.007, -1.417], [4.007, 8.014, -1.417], [4.007, 4.007, -1.417], [0.0, 2.004, 0.0], [0.0, 6.011, 0.0], [4.007, 2.004, 0.0], [4.007, 6.011, 0.0], [2.004, 6.011, 1.417], [2.004, 2.004, 1.417], [6.011, 6.011, 1.417], [6.011, 2.004, 1.417], [2.004, 8.014, 2.834], [2.004, 4.007, 2.834], [6.011, 8.014, 2.834], [6.011, 4.007, 2.834], [4.007, 4.007, 4.25], [4.007, 8.014, 4.25], [0.0, 4.007, 4.25], [0.0, 0.0, 4.25], [4.006, 6.011, 5.669], [4.006, 2.004, 5.669], [-0.001, 6.011, 5.669], [-0.001, 2.004, 5.669], [2.002, 2.003, 7.084], [6.009, 2.003, 7.084], [2.002, 6.01, 7.084], [6.009, 6.01, 7.084], [2.001, 4.007, 8.504], [6.009, 4.007, 8.503], [2.001, -0.0, 8.503], [6.009, -0.001, 8.503], [4.005, 4.008, 9.922], [-0.003, 4.008, 9.922], [4.005, 0.001, 9.921], [-0.003, 0.001, 9.921], [4.007, 2.004, 11.332], [4.005, 6.011, 11.332], [-0.004, 2.004, 11.332], [-0.002, 6.011, 11.332], [2.002, 6.011, 12.629], [2.002, 2.003, 12.624], [6.009, 2.003, 12.631], [6.009, 6.01, 12.626], [4.005, 6.01, 14.128], [4.0, 2.003, 14.127], [0.003, 2.003, 14.127], [-0.003, 6.01, 14.128], [2.001, 4.006, 14.242], [6.008, -0.0, 14.241], [2.001, 0.0, 14.242], [6.008, 4.007, 14.242], [-0.004, 4.006, 15.78], [4.006, -0.0, 15.78], [-0.004, -0.0, 15.78], [4.006, 4.006, 15.78], [2.001, 2.003, 15.858], [6.008, 2.003, 15.854], [6.008, 6.01, 15.852], [2.001, 6.01, 15.86], [2.001, 0.001, 17.44], [2.001, 4.005, 17.44], [6.008, -0.005, 17.441], [6.008, 4.012, 17.441], [-0.003, 2.003, 17.424], [-0.007, 6.01, 17.424], [4.006, 2.003, 17.424], [4.01, 6.01, 17.424], [4.005, 0.005, 19.046], [4.005, 4.002, 19.046], [-0.002, 0.005, 19.047], [-0.002, 4.001, 19.047], [2.001, 2.003, 19.045], [2.001, 6.01, 19.016], [6.009, 2.003, 19.044], [6.008, 6.01, 19.06], [0.021, 6.01, 20.641], [0.009, 2.003, 20.661], [3.982, 6.01, 20.641], [3.994, 2.003, 20.661], [6.009, 0.007, 20.67], [6.009, 3.999, 20.67], [2.002, -0.004, 20.683], [2.002, 4.01, 20.683]]}}, {"contact_face": "(100)", "contact_strains_percent": [-5.2, -5.2], "area_angstrom2": 80.3, "formula": "Al23Cu40Se46Ti25Zn40", "electron_barrier_eV": 1.09, "hole_barrier_eV": 1.2, "interface_energy_J_per_m2": 0.84, "k_mesh": [4, 4, 1], "largest_force_eV_per_angstrom": 0.05, "relaxation_settled": true, "thickest_mixed_layer_angstrom": 0.5, "contact_atoms": 88, "contact_atoms_over_3.6_angstrom_from_the_semiconductors": 60, "structure_from_the_learned_potential": {"lattice_angstrom": [[4.007, 8.015, 0.0], [-8.015, 4.007, 0.0], [2.39, -3.185, 39.729]], "species": ["Ti", "Al", "Al", "Al", "Ti", "Al", "Ti", "Ti", "Ti", "Al", "Cu", "Cu", "Cu", "Cu", "Cu", "Cu", "Cu", "Cu", "Cu", "Cu", "Al", "Al", "Al", "Zn", "Al", "Ti", "Ti", "Ti", "Ti", "Ti", "Se", "Se", "Se", "Se", "Se", "Zn", "Zn", "Zn", "Zn", "Se", "Se", "Se", "Se", "Se", "Zn", "Zn", "Zn", "Zn", "Zn", "Se", "Se", "Se", "Se", "Se", "Zn", "Zn", "Zn", "Zn", "Zn", "Se", "Se", "Se", "Se", "Se", "Zn", "Zn", "Zn", "Zn", "Zn", "Se", "Se", "Se", "Se", "Se", "Zn", "Zn", "Zn", "Zn", "Zn", "Se", "Se", "Se", "Se", "Se", "Zn", "Zn", "Zn", "Zn", "Zn", "Se", "Se", "Se", "Se", "Se", "Zn", "Zn", "Zn", "Zn", "Zn", "Se", "Se", "Se", "Se", "Se", "Zn", "Zn", "Zn", "Zn", "Se", "Se", "Se", "Se", "Se", "Se", "Ti", "Ti", "Ti", "Ti", "Al", "Al", "Ti", "Al", "Zn", "Al", "Cu", "Cu", "Cu", "Cu", "Cu", "Cu", "Cu", "Cu", "Cu", "Cu", "Al", "Ti", "Al", "Ti", "Al", "Ti", "Ti", "Al", "Ti", "Al", "Cu", "Cu", "Cu", "Cu", "Cu", "Cu", "Cu", "Cu", "Cu", "Cu", "Ti", "Ti", "Ti", "Ti", "Ti", "Al", "Al", "Al", "Al", "Al", "Cu", "Cu", "Cu", "Cu", "Cu", "Cu", "Cu", "Cu", "Cu", "Cu"], "cartesian_positions_angstrom": [[-6.0, 4.009, -16.702], [-5.598, 6.825, -16.657], [-2.413, 9.195, -16.65], [-0.816, 0.41, -16.653], [-2.747, 6.421, -16.649], [-3.181, 3.596, -16.647], [0.439, 8.759, -16.635], [-0.427, 3.257, -16.627], [2.751, 5.588, -16.618], [0.005, 6.006, -16.509], [-0.727, 10.358, -15.101], [0.74, 1.647, -15.098], [-3.65, 10.759, -15.1], [-4.346, 5.284, -15.082], [-4.006, 7.996, -14.949], [-1.246, 7.757, -14.919], [1.262, 4.253, -14.911], [1.762, 7.256, -14.905], [-1.996, 1.997, -14.9], [-1.755, 4.766, -14.895], [-6.003, 4.0, -13.844], [-0.47, 3.241, -13.495], [0.494, 8.766, -13.487], [-5.225, 9.493, -13.497], [-2.789, 6.534, -13.479], [0.004, 6.008, -13.474], [-5.689, 6.556, -13.19], [-2.337, 9.469, -13.192], [-3.471, 3.68, -13.169], [-0.516, 0.301, -13.156], [-0.242, 9.935, -11.48], [0.242, 2.082, -11.474], [-4.105, 10.341, -11.403], [-3.898, 5.683, -11.396], [-0.003, 6.02, -11.113], [-2.097, 10.028, -9.818], [-5.956, 5.999, -9.79], [1.991, 6.087, -9.666], [-1.978, 5.941, -9.644], [-2.004, 3.838, -8.594], [2.009, 8.187, -8.601], [-5.978, 7.999, -8.469], [-2.032, 8.042, -8.468], [-6.006, 4.001, -8.47], [0.115, 8.018, -7.111], [-0.106, 4.007, -7.105], [3.883, 8.035, -7.101], [-3.877, 3.985, -7.095], [-4.005, 8.015, -6.999], [-0.005, 10.01, -5.67], [-4.006, 5.984, -5.666], [-4.01, 10.045, -5.665], [0.004, 2.009, -5.671], [-0.0, 6.014, -5.688], [2.004, 6.011, -4.25], [-2.004, 2.004, -4.25], [-2.004, 6.011, -4.25], [-2.004, 10.018, -4.25], [-6.011, 6.011, -4.25], [2.004, 8.014, -2.834], [-2.004, 4.007, -2.834], [-2.004, 8.014, -2.834], [-6.011, 4.007, -2.834], [-6.011, 8.014, -2.834], [-4.007, 8.014, -1.417], [0.0, 0.0, -1.417], [0.0, 4.007, -1.417], [0.0, 8.014, -1.417], [-4.007, 4.007, -1.417], [-4.007, 10.018, 0.0], [0.0, 2.004, 0.0], [0.0, 6.011, 0.0], [0.0, 10.018, 0.0], [-4.007, 6.011, 0.0], [-2.004, 6.011, 1.417], [-2.004, 10.018, 1.417], [-6.011, 6.011, 1.417], [2.004, 6.011, 1.417], [-2.004, 2.004, 1.417], [-2.004, 8.014, 2.834], [-6.011, 4.007, 2.834], [-6.011, 8.014, 2.834], [2.004, 8.014, 2.834], [-2.004, 4.007, 2.834], [0.0, 4.007, 4.25], [0.0, 8.014, 4.25], [-4.007, 4.007, 4.25], [-4.007, 8.014, 4.25], [0.0, 0.0, 4.25], [-0.003, 6.01, 5.675], [-0.04, 10.005, 5.649], [-4.0, 6.024, 5.699], [-4.015, 10.004, 5.698], [0.032, 2.017, 5.648], [-2.007, 2.002, 6.952], [-2.006, 9.861, 7.12], [-6.014, 6.165, 7.112], [1.975, 5.904, 7.116], [-1.976, 6.118, 7.123], [-6.015, 4.009, 8.405], [2.107, 8.049, 8.415], [-2.119, 3.969, 8.412], [-2.056, 7.994, 8.675], [-5.957, 8.033, 8.664], [-0.067, 3.777, 9.661], [0.067, 8.252, 9.685], [-3.932, 11.872, 9.825], [-4.095, 4.136, 9.828], [-4.068, 6.071, 11.426], [-0.421, 10.207, 11.399], [0.412, 1.832, 11.396], [-3.952, 9.946, 11.411], [1.163, 7.309, 11.757], [-1.155, 4.732, 11.722], [3.326, 8.258, 13.135], [-2.31, 9.506, 13.211], [-5.696, 6.554, 13.228], [-3.376, 3.791, 13.113], [-2.789, 6.557, 13.51], [-5.236, 9.51, 13.494], [-0.016, 6.044, 13.525], [-0.49, 3.165, 13.498], [0.472, 8.873, 13.569], [-6.024, 4.021, 13.819], [-4.014, 8.036, 14.972], [-1.252, 7.769, 14.971], [1.213, 4.29, 14.938], [-2.006, 2.045, 14.957], [-4.341, 5.268, 15.109], [1.738, 7.248, 15.08], [-3.687, 10.784, 15.102], [-7.321, 5.63, 15.107], [-0.714, 10.447, 15.114], [-1.739, 4.787, 15.07], [-0.012, 6.032, 16.586], [0.412, 8.807, 16.638], [-5.619, 6.834, 16.667], [-0.422, 3.254, 16.664], [-3.202, 3.614, 16.724], [-6.021, 4.025, 16.711], [-5.246, 9.585, 16.687], [-2.417, 9.235, 16.673], [-2.79, 6.476, 16.692], [3.187, 8.445, 16.715], [1.161, 4.436, 18.292], [-1.172, 7.637, 18.287], [-3.629, 10.811, 18.271], [-2.02, 2.014, 18.303], [-4.402, 5.247, 18.263], [1.574, 7.219, 18.27], [-0.79, 10.401, 18.27], [-7.242, 5.649, 18.273], [-1.593, 4.85, 18.281], [-4.01, 8.038, 18.307], [3.192, 8.426, 19.881], [-3.226, 3.629, 19.882], [-5.625, 6.826, 19.857], [-0.002, 6.039, 19.909], [-2.398, 9.232, 19.89], [-0.416, 3.232, 19.885], [-2.81, 6.428, 19.875], [-5.219, 9.635, 19.879], [0.394, 8.831, 19.931], [-6.022, 4.024, 19.851], [1.629, 7.199, 21.519], [-0.839, 10.478, 21.509], [-7.206, 5.642, 21.462], [-1.621, 4.832, 21.484], [-4.027, 8.003, 21.465], [-1.984, 2.047, 21.493], [-4.444, 5.241, 21.475], [1.225, 4.413, 21.476], [-1.249, 7.604, 21.518], [-3.61, 10.842, 21.472]]}, "structure_relaxed_in_r2scan": {"lattice_angstrom": [[4.007, 8.015, 0.0], [-8.015, 4.007, 0.0], [2.387, -3.184, 39.777]], "species": ["Ti", "Al", "Al", "Al", "Ti", "Al", "Ti", "Ti", "Ti", "Al", "Cu", "Cu", "Cu", "Cu", "Cu", "Cu", "Cu", "Cu", "Cu", "Cu", "Al", "Al", "Al", "Zn", "Al", "Ti", "Ti", "Ti", "Ti", "Ti", "Se", "Se", "Se", "Se", "Se", "Zn", "Zn", "Zn", "Zn", "Se", "Se", "Se", "Se", "Se", "Zn", "Zn", "Zn", "Zn", "Zn", "Se", "Se", "Se", "Se", "Se", "Zn", "Zn", "Zn", "Zn", "Zn", "Se", "Se", "Se", "Se", "Se", "Zn", "Zn", "Zn", "Zn", "Zn", "Se", "Se", "Se", "Se", "Se", "Zn", "Zn", "Zn", "Zn", "Zn", "Se", "Se", "Se", "Se", "Se", "Zn", "Zn", "Zn", "Zn", "Zn", "Se", "Se", "Se", "Se", "Se", "Zn", "Zn", "Zn", "Zn", "Zn", "Se", "Se", "Se", "Se", "Se", "Zn", "Zn", "Zn", "Zn", "Se", "Se", "Se", "Se", "Se", "Se", "Ti", "Ti", "Ti", "Ti", "Al", "Al", "Ti", "Al", "Zn", "Al", "Cu", "Cu", "Cu", "Cu", "Cu", "Cu", "Cu", "Cu", "Cu", "Cu", "Al", "Ti", "Al", "Ti", "Al", "Ti", "Ti", "Al", "Ti", "Al", "Cu", "Cu", "Cu", "Cu", "Cu", "Cu", "Cu", "Cu", "Cu", "Cu", "Ti", "Ti", "Ti", "Ti", "Ti", "Al", "Al", "Al", "Al", "Al", "Cu", "Cu", "Cu", "Cu", "Cu", "Cu", "Cu", "Cu", "Cu", "Cu"], "cartesian_positions_angstrom": [[-6.001, 4.008, -16.712], [-5.592, 6.822, -16.654], [-2.416, 9.193, -16.648], [-0.813, 0.414, -16.642], [-2.743, 6.408, -16.65], [-3.179, 3.588, -16.638], [0.429, 8.759, -16.631], [-0.413, 3.259, -16.632], [2.749, 5.596, -16.615], [0.005, 6.007, -16.505], [-0.736, 10.36, -15.093], [0.746, 1.648, -15.084], [-3.636, 10.761, -15.101], [-4.352, 5.283, -15.079], [-4.0, 7.991, -14.943], [-1.256, 7.768, -14.905], [1.273, 4.244, -14.903], [1.768, 7.27, -14.89], [-1.994, 1.998, -14.888], [-1.765, 4.758, -14.871], [-5.998, 4.004, -13.826], [-0.467, 3.25, -13.486], [0.486, 8.762, -13.484], [-5.213, 9.511, -13.522], [-2.783, 6.523, -13.479], [0.01, 6.005, -13.459], [-5.692, 6.546, -13.183], [-2.335, 9.485, -13.181], [-3.486, 3.673, -13.159], [-0.501, 0.295, -13.155], [-0.198, 9.908, -11.464], [0.198, 2.096, -11.461], [-4.142, 10.329, -11.411], [-3.858, 5.684, -11.398], [0.006, 6.01, -11.1], [-2.119, 10.021, -9.868], [-5.939, 6.014, -9.836], [1.982, 6.087, -9.658], [-1.951, 5.941, -9.634], [-2.007, 3.83, -8.582], [2.015, 8.191, -8.586], [-5.978, 7.991, -8.461], [-2.031, 8.052, -8.465], [-6.005, 4.003, -8.505], [0.119, 8.023, -7.109], [-0.112, 4.002, -7.103], [3.895, 8.034, -7.108], [-3.888, 3.986, -7.104], [-4.002, 8.014, -7.0], [-0.006, 10.013, -5.664], [-4.007, 5.983, -5.664], [-4.006, 10.046, -5.664], [0.007, 2.007, -5.665], [-0.0, 6.014, -5.687], [2.004, 6.011, -4.25], [-2.004, 2.004, -4.25], [-2.004, 6.011, -4.25], [-2.004, 10.018, -4.25], [-6.011, 6.011, -4.25], [2.004, 8.014, -2.834], [-2.004, 4.007, -2.834], [-2.004, 8.014, -2.834], [-6.011, 4.007, -2.834], [-6.011, 8.014, -2.834], [-4.007, 8.014, -1.417], [0.0, 0.0, -1.417], [0.0, 4.007, -1.417], [0.0, 8.014, -1.417], [-4.007, 4.007, -1.417], [-4.007, 10.018, 0.0], [0.0, 2.004, 0.0], [0.0, 6.011, 0.0], [0.0, 10.018, 0.0], [-4.007, 6.011, 0.0], [-2.004, 6.011, 1.417], [-2.004, 10.018, 1.417], [-6.011, 6.011, 1.417], [2.004, 6.011, 1.417], [-2.004, 2.004, 1.417], [-2.004, 8.014, 2.834], [-6.011, 4.007, 2.834], [-6.011, 8.014, 2.834], [2.004, 8.014, 2.834], [-2.004, 4.007, 2.834], [0.0, 4.007, 4.25], [0.0, 8.014, 4.25], [-4.007, 4.007, 4.25], [-4.007, 8.014, 4.25], [0.0, 0.0, 4.25], [-0.0, 6.011, 5.67], [-0.038, 10.005, 5.645], [-4.005, 6.024, 5.69], [-4.008, 10.005, 5.691], [0.032, 2.016, 5.643], [-2.007, 2.001, 6.952], [-2.003, 9.865, 7.129], [-6.014, 6.162, 7.119], [1.979, 5.895, 7.112], [-1.979, 6.126, 7.114], [-6.022, 4.011, 8.416], [2.103, 8.046, 8.408], [-2.114, 3.972, 8.403], [-2.062, 7.988, 8.662], [-5.944, 8.036, 8.654], [-0.055, 3.765, 9.66], [0.059, 8.263, 9.686], [-3.954, 11.874, 9.848], [-4.08, 4.124, 9.839], [-4.053, 6.099, 11.436], [-0.427, 10.198, 11.37], [0.429, 1.836, 11.376], [-3.96, 9.902, 11.419], [1.173, 7.322, 11.749], [-1.161, 4.729, 11.699], [3.335, 8.251, 13.116], [-2.286, 9.532, 13.197], [-5.709, 6.527, 13.216], [-3.391, 3.812, 13.066], [-2.783, 6.572, 13.51], [-5.246, 9.492, 13.489], [-0.017, 6.041, 13.49], [-0.509, 3.139, 13.458], [0.487, 8.898, 13.547], [-6.024, 4.024, 13.8], [-4.017, 8.036, 14.971], [-1.247, 7.788, 14.936], [1.201, 4.26, 14.889], [-2.005, 2.051, 14.951], [-4.348, 5.267, 15.097], [1.738, 7.251, 15.055], [-3.683, 10.785, 15.092], [-7.324, 5.623, 15.082], [-0.715, 10.457, 15.102], [-1.753, 4.773, 15.026], [-0.016, 6.028, 16.554], [0.401, 8.806, 16.642], [-5.622, 6.83, 16.645], [-0.413, 3.262, 16.66], [-3.202, 3.616, 16.711], [-6.021, 4.028, 16.727], [-5.258, 9.59, 16.671], [-2.418, 9.235, 16.652], [-2.788, 6.464, 16.676], [3.19, 8.451, 16.694], [1.162, 4.435, 18.301], [-1.179, 7.633, 18.289], [-3.64, 10.809, 18.275], [-2.018, 2.018, 18.3], [-4.4, 5.252, 18.282], [1.581, 7.218, 18.267], [-0.791, 10.4, 18.276], [-7.246, 5.655, 18.288], [-1.6, 4.85, 18.286], [-4.014, 8.034, 18.301], [3.192, 8.426, 19.904], [-3.226, 3.626, 19.904], [-5.626, 6.83, 19.894], [-0.006, 6.04, 19.913], [-2.402, 9.232, 19.9], [-0.422, 3.234, 19.903], [-2.81, 6.43, 19.895], [-5.218, 9.633, 19.895], [0.396, 8.829, 19.938], [-6.026, 4.023, 19.868], [1.624, 7.197, 21.547], [-0.84, 10.472, 21.534], [-7.216, 5.639, 21.49], [-1.623, 4.834, 21.521], [-4.021, 8.011, 21.494], [-1.984, 2.041, 21.521], [-4.438, 5.24, 21.496], [1.214, 4.421, 21.501], [-1.252, 7.608, 21.543], [-3.612, 10.836, 21.507]]}}, {"contact_face": "(110)", "contact_strains_percent": [0.5, -5.2], "area_angstrom2": 96.3, "formula": "Al28Cu53Se55Ti28Zn48", "electron_barrier_eV": 0.43, "hole_barrier_eV": 1.86, "interface_energy_J_per_m2": 1.1, "rough_electron_barriers_at_the_semiconductors_upper_and_lower_faces_from_the_field_in_its_middle_eV": [0.34, 0.52], "k_mesh": [6, 2, 1], "largest_force_eV_per_angstrom": 0.078, "relaxation_settled": true, "thickest_mixed_layer_angstrom": 0.0, "contact_atoms": 109, "contact_atoms_over_3.6_angstrom_from_the_semiconductors": 76, "structure_from_the_learned_potential": {"lattice_angstrom": [[4.007, 4.007, 0.0], [-12.022, 12.022, 0.0], [4.025, -0.101, 39.807]], "species": ["Ti", "Cu", "Al", "Cu", "Al", "Al", "Ti", "Cu", "Cu", "Cu", "Al", "Ti", "Cu", "Cu", "Cu", "Ti", "Cu", "Al", "Al", "Cu", "Cu", "Al", "Cu", "Cu", "Ti", "Cu", "Al", "Cu", "Ti", "Ti", "Ti", "Se", "Se", "Se", "Se", "Se", "Se", "Se", "Zn", "Zn", "Zn", "Zn", "Zn", "Zn", "Se", "Se", "Se", "Se", "Se", "Se", "Zn", "Zn", "Zn", "Zn", "Zn", "Zn", "Se", "Se", "Se", "Se", "Se", "Se", "Zn", "Zn", "Zn", "Zn", "Zn", "Zn", "Se", "Se", "Se", "Se", "Se", "Se", "Zn", "Zn", "Zn", "Zn", "Zn", "Zn", "Se", "Se", "Se", "Se", "Se", "Se", "Zn", "Zn", "Zn", "Zn", "Zn", "Zn", "Se", "Se", "Se", "Se", "Se", "Se", "Zn", "Zn", "Zn", "Zn", "Zn", "Zn", "Se", "Se", "Se", "Se", "Se", "Se", "Zn", "Zn", "Zn", "Zn", "Zn", "Zn", "Se", "Se", "Se", "Se", "Se", "Se", "Zn", "Zn", "Zn", "Zn", "Zn", "Zn", "Se", "Se", "Se", "Se", "Se", "Se", "Ti", "Ti", "Ti", "Ti", "Cu", "Al", "Cu", "Cu", "Cu", "Cu", "Al", "Al", "Al", "Cu", "Ti", "Cu", "Cu", "Cu", "Cu", "Ti", "Al", "Al", "Al", "Cu", "Cu", "Ti", "Cu", "Ti", "Al", "Cu", "Ti", "Ti", "Ti", "Ti", "Cu", "Cu", "Cu", "Cu", "Cu", "Cu", "Cu", "Cu", "Al", "Al", "Al", "Al", "Ti", "Ti", "Ti", "Ti", "Cu", "Cu", "Cu", "Cu", "Cu", "Cu", "Cu", "Cu", "Al", "Al", "Al", "Al", "Ti", "Ti", "Ti", "Ti", "Cu", "Cu", "Cu", "Cu", "Cu", "Cu", "Cu", "Cu", "Al", "Al", "Al", "Al"], "cartesian_positions_angstrom": [[-6.884, 10.998, -15.742], [1.563, 4.461, -15.795], [1.048, 6.92, -15.695], [-1.377, 7.447, -15.758], [-11.939, 11.996, -15.659], [-5.906, 5.944, -15.662], [-3.919, 7.993, -15.67], [-9.446, 11.448, -15.617], [-0.363, 2.422, -15.713], [-6.457, 8.422, -15.559], [-8.877, 9.013, -15.639], [-9.89, 13.98, -15.628], [-3.493, 5.451, -15.672], [-7.353, 13.557, -15.495], [-4.319, 10.548, -15.469], [-1.009, 4.855, -15.498], [-5.952, 11.939, -13.699], [-2.46, 6.662, -13.647], [-5.358, 9.425, -13.533], [-4.992, 6.947, -13.548], [-10.941, 12.885, -13.536], [-8.449, 12.529, -13.495], [-2.849, 9.087, -13.528], [-8.771, 15.061, -13.53], [-1.524, 1.674, -13.574], [-7.701, 10.206, -13.564], [0.836, 3.424, -13.534], [-0.034, 5.764, -13.405], [-10.224, 10.385, -13.285], [-4.222, 4.32, -13.34], [-7.559, 7.666, -13.15], [-1.749, 4.174, -12.838], [0.107, 1.9, -11.45], [-7.978, 13.92, -11.384], [-4.122, 6.119, -11.394], [-4.0, 9.92, -11.348], [-8.11, 9.532, -11.337], [0.024, 6.614, -11.209], [-6.074, 9.994, -9.944], [-2.038, 6.065, -9.968], [-1.938, 2.088, -9.954], [-9.99, 14.016, -9.909], [-6.03, 13.933, -9.846], [-1.989, 9.992, -9.821], [2.019, 4.042, -8.597], [-10.006, 11.992, -8.552], [-1.947, 4.074, -8.534], [-6.027, 8.017, -8.491], [-6.041, 11.946, -8.485], [-2.025, 8.008, -8.457], [4.001, 4.017, -7.11], [-3.971, 4.012, -7.1], [0.035, 4.037, -7.093], [-4.016, 12.004, -7.065], [-8.038, 12.008, -7.054], [-4.026, 8.014, -7.046], [-8.026, 10.005, -5.67], [-8.02, 14.036, -5.695], [-4.006, 6.0, -5.672], [-4.013, 10.016, -5.659], [0.007, 2.013, -5.704], [0.016, 6.023, -5.68], [-2.004, 10.018, -4.25], [-6.011, 10.018, -4.25], [2.004, 6.011, -4.25], [-2.004, 6.011, -4.25], [-6.011, 14.025, -4.25], [2.004, 2.004, -4.25], [-6.011, 8.014, -2.834], [-6.011, 12.022, -2.834], [-2.004, 4.007, -2.834], [-2.004, 8.014, -2.834], [-10.018, 12.022, -2.834], [2.004, 4.007, -2.834], [0.0, 8.014, -1.417], [-4.007, 8.014, -1.417], [4.007, 4.007, -1.417], [0.0, 4.007, -1.417], [-4.007, 12.022, -1.417], [-8.014, 12.022, -1.417], [-4.007, 6.011, 0.0], [-4.007, 10.018, 0.0], [0.0, 2.004, 0.0], [0.0, 6.011, 0.0], [-8.014, 10.018, 0.0], [-8.014, 14.025, 0.0], [2.004, 6.011, 1.417], [-2.004, 6.011, 1.417], [-6.011, 14.025, 1.417], [2.004, 2.004, 1.417], [-2.004, 10.018, 1.417], [-6.011, 10.018, 1.417], [-2.004, 4.007, 2.834], [-2.004, 8.014, 2.834], [-10.018, 12.022, 2.834], [2.004, 4.007, 2.834], [-6.011, 8.014, 2.834], [-6.011, 12.022, 2.834], [4.007, 4.007, 4.25], [0.0, 4.007, 4.25], [-4.007, 12.022, 4.25], [-8.014, 12.022, 4.25], [0.0, 8.014, 4.25], [-4.007, 8.014, 4.25], [0.014, 2.012, 5.679], [-0.0, 6.012, 5.689], [-8.034, 10.024, 5.676], [-8.023, 14.031, 5.67], [-3.998, 6.001, 5.696], [-4.02, 10.004, 5.679], [-1.991, 2.022, 7.062], [-2.013, 9.964, 7.068], [-10.039, 10.055, 7.073], [-6.034, 10.01, 7.071], [2.017, 2.019, 7.083], [-1.993, 6.008, 7.105], [-6.076, 7.966, 8.467], [-6.026, 12.047, 8.473], [2.069, 4.037, 8.507], [-1.955, 3.991, 8.549], [-10.054, 12.056, 8.545], [-1.999, 7.99, 8.585], [-4.098, 7.966, 9.857], [-8.008, 12.039, 9.847], [0.092, 3.898, 9.88], [-4.036, 11.982, 9.904], [0.049, 7.946, 9.922], [-0.004, 0.067, 9.992], [-4.502, 9.947, 11.22], [-8.078, 10.045, 11.318], [-3.95, 5.974, 11.357], [0.21, 5.902, 11.372], [-8.146, 14.038, 11.396], [0.162, 2.108, 11.568], [-6.3, 10.33, 13.159], [-9.882, 13.734, 13.289], [-3.383, 7.439, 13.406], [-0.081, 4.045, 13.342], [-3.702, 10.02, 13.416], [-2.266, 2.324, 13.346], [-7.033, 12.887, 13.428], [-0.854, 6.758, 13.429], [-2.704, 4.821, 13.427], [-8.959, 11.035, 13.438], [-1.329, 9.299, 13.462], [-4.49, 12.459, 13.49], [-11.406, 11.399, 13.479], [-5.938, 7.857, 13.555], [3.098, 4.808, 15.316], [-7.344, 9.435, 15.471], [0.59, 5.377, 15.432], [-8.445, 14.296, 15.445], [-4.367, 6.394, 15.552], [-3.888, 3.879, 15.512], [-4.861, 8.898, 15.529], [-7.895, 11.863, 15.54], [-1.878, 5.872, 15.533], [-5.419, 11.318, 15.566], [-1.367, 3.356, 15.509], [-5.898, 13.866, 15.555], [-10.368, 12.409, 15.541], [-6.89, 6.886, 15.582], [1.087, 2.853, 15.532], [-2.402, 8.366, 15.676], [-3.394, 7.354, 17.749], [-6.421, 10.381, 17.701], [-9.432, 13.401, 17.65], [-0.373, 4.352, 17.628], [-2.882, 4.845, 17.686], [-5.891, 7.884, 17.702], [-8.933, 10.896, 17.711], [0.057, 1.813, 17.607], [2.146, 3.9, 17.627], [-0.882, 6.874, 17.675], [-3.901, 9.872, 17.691], [-6.92, 12.889, 17.711], [1.605, 6.36, 17.627], [-1.376, 9.383, 17.747], [-4.4, 12.393, 17.691], [-7.419, 15.374, 17.621], [-2.894, 10.878, 19.837], [-5.89, 13.862, 19.85], [3.118, 4.867, 19.816], [0.099, 7.875, 19.836], [-2.405, 8.369, 19.925], [-5.398, 11.359, 19.881], [-8.403, 14.375, 19.783], [0.608, 5.36, 19.788], [-1.406, 3.371, 19.782], [-4.394, 6.381, 19.93], [-7.386, 9.373, 19.882], [-10.398, 12.357, 19.782], [-1.891, 5.868, 19.839], [-4.891, 8.878, 19.839], [-7.899, 11.872, 19.856], [1.1, 2.848, 19.812], [-6.412, 10.378, 22.049], [-9.43, 13.396, 21.937], [-0.374, 4.333, 21.94], [-3.388, 7.357, 22.082], [-5.877, 7.885, 21.945], [-8.93, 10.886, 22.003], [0.046, 1.791, 22.076], [-2.879, 4.84, 21.974], [-0.875, 6.85, 21.995], [-3.899, 9.87, 21.964], [-6.903, 12.896, 22.023], [2.134, 3.884, 21.987], [-1.373, 9.37, 22.078], [-4.39, 12.394, 22.05], [-7.418, 15.369, 21.936], [1.6, 6.349, 21.964]]}, "structure_relaxed_in_r2scan": {"lattice_angstrom": [[4.007, 4.007, 0.0], [-12.022, 12.022, 0.0], [4.014, -0.094, 39.798]], "species": ["Ti", "Cu", "Al", "Cu", "Al", "Al", "Ti", "Cu", "Cu", "Cu", "Al", "Ti", "Cu", "Cu", "Cu", "Ti", "Cu", "Al", "Al", "Cu", "Cu", "Al", "Cu", "Cu", "Ti", "Cu", "Al", "Cu", "Ti", "Ti", "Ti", "Se", "Se", "Se", "Se", "Se", "Se", "Se", "Zn", "Zn", "Zn", "Zn", "Zn", "Zn", "Se", "Se", "Se", "Se", "Se", "Se", "Zn", "Zn", "Zn", "Zn", "Zn", "Zn", "Se", "Se", "Se", "Se", "Se", "Se", "Zn", "Zn", "Zn", "Zn", "Zn", "Zn", "Se", "Se", "Se", "Se", "Se", "Se", "Zn", "Zn", "Zn", "Zn", "Zn", "Zn", "Se", "Se", "Se", "Se", "Se", "Se", "Zn", "Zn", "Zn", "Zn", "Zn", "Zn", "Se", "Se", "Se", "Se", "Se", "Se", "Zn", "Zn", "Zn", "Zn", "Zn", "Zn", "Se", "Se", "Se", "Se", "Se", "Se", "Zn", "Zn", "Zn", "Zn", "Zn", "Zn", "Se", "Se", "Se", "Se", "Se", "Se", "Zn", "Zn", "Zn", "Zn", "Zn", "Zn", "Se", "Se", "Se", "Se", "Se", "Se", "Ti", "Ti", "Ti", "Ti", "Cu", "Al", "Cu", "Cu", "Cu", "Cu", "Al", "Al", "Al", "Cu", "Ti", "Cu", "Cu", "Cu", "Cu", "Ti", "Al", "Al", "Al", "Cu", "Cu", "Ti", "Cu", "Ti", "Al", "Cu", "Ti", "Ti", "Ti", "Ti", "Cu", "Cu", "Cu", "Cu", "Cu", "Cu", "Cu", "Cu", "Al", "Al", "Al", "Al", "Ti", "Ti", "Ti", "Ti", "Cu", "Cu", "Cu", "Cu", "Cu", "Cu", "Cu", "Cu", "Al", "Al", "Al", "Al", "Ti", "Ti", "Ti", "Ti", "Cu", "Cu", "Cu", "Cu", "Cu", "Cu", "Cu", "Cu", "Al", "Al", "Al", "Al"], "cartesian_positions_angstrom": [[-6.887, 10.993, -15.729], [1.601, 4.475, -15.811], [1.046, 6.918, -15.718], [-1.359, 7.473, -15.787], [-11.932, 11.985, -15.663], [-5.902, 5.946, -15.623], [-3.916, 7.979, -15.683], [-9.453, 11.441, -15.634], [-0.377, 2.418, -15.724], [-6.455, 8.416, -15.604], [-8.874, 9.006, -15.628], [-9.897, 13.981, -15.642], [-3.493, 5.436, -15.699], [-7.354, 13.55, -15.506], [-4.306, 10.539, -15.5], [-0.974, 4.859, -15.579], [-5.953, 11.928, -13.696], [-2.435, 6.646, -13.733], [-5.364, 9.433, -13.599], [-4.966, 6.958, -13.505], [-10.938, 12.89, -13.54], [-8.449, 12.511, -13.545], [-2.85, 9.074, -13.518], [-8.775, 15.059, -13.53], [-1.473, 1.628, -13.57], [-7.715, 10.19, -13.564], [0.834, 3.449, -13.592], [0.001, 5.812, -13.458], [-10.261, 10.402, -13.264], [-4.268, 4.376, -13.299], [-7.524, 7.644, -13.151], [-1.751, 4.192, -12.958], [0.084, 1.968, -11.415], [-7.942, 13.877, -11.361], [-4.186, 6.132, -11.313], [-4.0, 9.916, -11.327], [-8.061, 9.521, -11.323], [-0.013, 6.613, -11.222], [-6.051, 9.985, -9.939], [-2.079, 6.066, -10.011], [-1.969, 2.095, -9.985], [-9.987, 14.01, -9.939], [-5.994, 13.933, -9.865], [-2.041, 9.986, -9.789], [2.017, 4.038, -8.594], [-9.999, 11.991, -8.543], [-1.964, 4.076, -8.525], [-6.031, 8.021, -8.445], [-6.039, 11.952, -8.463], [-2.039, 7.986, -8.426], [3.999, 4.018, -7.129], [-3.978, 4.005, -7.109], [0.028, 4.032, -7.112], [-4.023, 12.01, -7.059], [-8.039, 12.015, -7.057], [-4.03, 8.004, -7.033], [-8.027, 10.013, -5.653], [-8.019, 14.043, -5.682], [-4.009, 5.989, -5.65], [-4.013, 10.017, -5.64], [0.007, 2.01, -5.695], [0.016, 6.016, -5.669], [-2.004, 10.018, -4.25], [-6.011, 10.018, -4.25], [2.004, 6.011, -4.25], [-2.004, 6.011, -4.25], [-6.011, 14.025, -4.25], [2.004, 2.004, -4.25], [-6.011, 8.014, -2.834], [-6.011, 12.022, -2.834], [-2.004, 4.007, -2.834], [-2.004, 8.014, -2.834], [-10.018, 12.022, -2.834], [2.004, 4.007, -2.834], [0.0, 8.014, -1.417], [-4.007, 8.014, -1.417], [4.007, 4.007, -1.417], [0.0, 4.007, -1.417], [-4.007, 12.022, -1.417], [-8.014, 12.022, -1.417], [-4.007, 6.011, 0.0], [-4.007, 10.018, 0.0], [0.0, 2.004, 0.0], [0.0, 6.011, 0.0], [-8.014, 10.018, 0.0], [-8.014, 14.025, 0.0], [2.004, 6.011, 1.417], [-2.004, 6.011, 1.417], [-6.011, 14.025, 1.417], [2.004, 2.004, 1.417], [-2.004, 10.018, 1.417], [-6.011, 10.018, 1.417], [-2.004, 4.007, 2.834], [-2.004, 8.014, 2.834], [-10.018, 12.022, 2.834], [2.004, 4.007, 2.834], [-6.011, 8.014, 2.834], [-6.011, 12.022, 2.834], [4.007, 4.007, 4.25], [0.0, 4.007, 4.25], [-4.007, 12.022, 4.25], [-8.014, 12.022, 4.25], [0.0, 8.014, 4.25], [-4.007, 8.014, 4.25], [0.006, 2.013, 5.666], [-0.005, 6.014, 5.678], [-8.027, 10.029, 5.661], [-8.024, 14.031, 5.654], [-3.991, 6.003, 5.686], [-4.014, 10.005, 5.667], [-2.001, 2.025, 7.07], [-2.007, 9.974, 7.074], [-10.037, 10.071, 7.066], [-6.026, 10.02, 7.079], [2.011, 2.017, 7.079], [-1.992, 6.004, 7.122], [-6.07, 7.979, 8.455], [-6.011, 12.066, 8.438], [2.06, 4.031, 8.483], [-1.956, 3.988, 8.548], [-10.061, 12.063, 8.521], [-1.993, 8.0, 8.566], [-4.087, 7.995, 9.869], [-7.99, 12.068, 9.833], [0.099, 3.884, 9.907], [-4.039, 12.027, 9.926], [0.039, 7.943, 9.949], [-0.013, 0.05, 10.0], [-4.468, 9.986, 11.211], [-8.063, 10.102, 11.278], [-3.945, 5.997, 11.336], [0.257, 5.892, 11.351], [-8.142, 14.031, 11.361], [0.144, 2.077, 11.576], [-6.291, 10.305, 13.115], [-9.859, 13.782, 13.28], [-3.376, 7.417, 13.359], [-0.036, 4.04, 13.323], [-3.687, 10.026, 13.433], [-2.251, 2.294, 13.388], [-6.989, 12.888, 13.433], [-0.824, 6.753, 13.44], [-2.697, 4.792, 13.454], [-8.952, 10.99, 13.434], [-1.332, 9.29, 13.506], [-4.474, 12.429, 13.582], [-11.39, 11.392, 13.521], [-5.934, 7.838, 13.587], [3.098, 4.798, 15.318], [-7.337, 9.445, 15.496], [0.57, 5.359, 15.434], [-8.445, 14.281, 15.453], [-4.358, 6.41, 15.541], [-3.897, 3.884, 15.541], [-4.868, 8.901, 15.551], [-7.894, 11.859, 15.528], [-1.881, 5.872, 15.549], [-5.43, 11.314, 15.604], [-1.351, 3.367, 15.479], [-5.893, 13.862, 15.58], [-10.358, 12.424, 15.538], [-6.883, 6.872, 15.62], [1.09, 2.846, 15.544], [-2.423, 8.342, 15.656], [-3.4, 7.356, 17.76], [-6.403, 10.362, 17.75], [-9.429, 13.393, 17.683], [-0.383, 4.346, 17.648], [-2.888, 4.857, 17.704], [-5.887, 7.872, 17.734], [-8.905, 10.895, 17.694], [0.056, 1.808, 17.587], [2.135, 3.891, 17.628], [-0.887, 6.858, 17.683], [-3.897, 9.866, 17.717], [-6.924, 12.861, 17.69], [1.604, 6.359, 17.596], [-1.382, 9.374, 17.724], [-4.392, 12.382, 17.694], [-7.414, 15.369, 17.604], [-2.892, 10.876, 19.863], [-5.894, 13.864, 19.832], [3.111, 4.86, 19.791], [0.096, 7.871, 19.852], [-2.397, 8.377, 19.899], [-5.39, 11.372, 19.89], [-8.394, 14.394, 19.781], [0.622, 5.367, 19.764], [-1.41, 3.344, 19.763], [-4.4, 6.362, 19.896], [-7.403, 9.365, 19.888], [-10.426, 12.355, 19.782], [-1.889, 5.861, 19.846], [-4.89, 8.877, 19.856], [-7.906, 11.875, 19.852], [1.097, 2.845, 19.792], [-6.412, 10.37, 22.017], [-9.422, 13.397, 21.905], [-0.375, 4.341, 21.896], [-3.405, 7.368, 22.026], [-5.889, 7.886, 21.959], [-8.923, 10.888, 22.0], [0.056, 1.804, 22.03], [-2.877, 4.857, 22.004], [-0.894, 6.844, 22.02], [-3.909, 9.874, 21.984], [-6.91, 12.888, 22.011], [2.123, 3.878, 21.952], [-1.384, 9.375, 22.068], [-4.398, 12.393, 22.06], [-7.415, 15.376, 21.935], [1.602, 6.355, 21.95]]}}, {"contact_face": "(110)", "contact_strains_percent": [0.5, -5.2], "area_angstrom2": 96.3, "formula": "Al27Cu52Se55Ti28Zn47", "electron_barrier_eV": 1.15, "hole_barrier_eV": 1.14, "interface_energy_J_per_m2": 0.94, "rough_electron_barriers_at_the_semiconductors_upper_and_lower_faces_from_the_field_in_its_middle_eV": [1.58, 0.71], "k_mesh": [4, 2, 1], "largest_force_eV_per_angstrom": 0.051, "relaxation_settled": true, "thickest_mixed_layer_angstrom": 0.5, "contact_atoms": 107, "contact_atoms_over_3.6_angstrom_from_the_semiconductors": 76, "structure_from_the_learned_potential": {"lattice_angstrom": [[8.015, 0.0, 0.0], [0.0, 12.022, 0.0], [3.048, -2.048, 39.587]], "species": ["Al", "Al", "Al", "Al", "Cu", "Cu", "Ti", "Cu", "Cu", "Ti", "Ti", "Cu", "Cu", "Cu", "Cu", "Ti", "Cu", "Cu", "Cu", "Cu", "Cu", "Cu", "Cu", "Al", "Al", "Ti", "Ti", "Al", "Al", "Ti", "Ti", "Se", "Se", "Se", "Se", "Se", "Se", "Se", "Zn", "Zn", "Zn", "Zn", "Zn", "Zn", "Se", "Se", "Se", "Se", "Se", "Se", "Zn", "Zn", "Zn", "Zn", "Zn", "Zn", "Se", "Se", "Se", "Se", "Se", "Se", "Zn", "Zn", "Zn", "Zn", "Zn", "Zn", "Se", "Se", "Se", "Se", "Se", "Se", "Zn", "Zn", "Zn", "Zn", "Zn", "Zn", "Se", "Se", "Se", "Se", "Se", "Se", "Zn", "Zn", "Zn", "Zn", "Zn", "Zn", "Se", "Se", "Se", "Se", "Se", "Se", "Zn", "Zn", "Zn", "Zn", "Zn", "Zn", "Se", "Se", "Se", "Se", "Se", "Se", "Zn", "Zn", "Zn", "Zn", "Zn", "Zn", "Se", "Se", "Se", "Se", "Se", "Se", "Zn", "Zn", "Zn", "Zn", "Se", "Se", "Se", "Se", "Se", "Se", "Ti", "Ti", "Ti", "Ti", "Al", "Al", "Cu", "Al", "Cu", "Zn", "Cu", "Cu", "Cu", "Cu", "Cu", "Cu", "Cu", "Ti", "Ti", "Cu", "Ti", "Cu", "Cu", "Al", "Ti", "Cu", "Al", "Al", "Al", "Ti", "Ti", "Ti", "Ti", "Cu", "Cu", "Cu", "Cu", "Al", "Al", "Al", "Al", "Cu", "Cu", "Cu", "Cu", "Ti", "Ti", "Ti", "Ti", "Cu", "Cu", "Cu", "Cu", "Al", "Al", "Al", "Al", "Cu", "Cu", "Cu", "Cu", "Ti", "Ti", "Ti", "Ti", "Cu", "Cu", "Cu", "Cu", "Al", "Al", "Al", "Al", "Cu", "Cu", "Cu", "Cu"], "cartesian_positions_angstrom": [[6.017, 0.044, -15.996], [6.018, 6.029, -15.946], [2.013, 6.047, -15.917], [2.012, 0.075, -15.797], [7.966, 7.499, -15.89], [4.072, 7.499, -15.896], [2.013, 2.998, -15.88], [4.015, 4.605, -15.79], [8.025, 4.606, -15.787], [6.019, 3.047, -15.8], [6.017, 9.1, -15.784], [8.005, 1.446, -15.597], [0.045, 10.642, -15.603], [3.978, 10.64, -15.6], [4.033, 1.449, -15.598], [2.013, 8.9, -15.591], [6.02, 10.873, -13.944], [6.02, 1.394, -13.928], [2.013, 4.416, -13.931], [2.011, 10.684, -13.824], [2.014, 1.647, -13.818], [6.021, 4.78, -13.884], [6.019, 7.385, -13.88], [4.116, 3.135, -13.63], [7.93, 3.133, -13.631], [0.27, 6.21, -13.622], [3.756, 6.207, -13.621], [7.792, 9.101, -13.594], [4.246, 9.099, -13.593], [0.049, 0.089, -13.238], [3.977, 0.089, -13.239], [2.013, 7.984, -12.91], [4.011, 1.925, -11.399], [8.009, 1.928, -11.399], [7.984, 10.282, -11.372], [4.047, 10.283, -11.372], [8.007, 5.736, -11.231], [4.023, 5.723, -11.231], [2.009, 10.034, -9.96], [2.003, 2.031, -9.934], [6.01, 2.021, -9.922], [6.015, 10.085, -9.9], [2.008, 5.948, -9.88], [6.013, 5.995, -9.888], [2.006, 8.026, -8.576], [6.013, 8.046, -8.557], [2.005, 0.012, -8.534], [6.012, 3.985, -8.476], [6.013, 0.039, -8.487], [2.004, 3.963, -8.459], [4.004, 8.026, -7.114], [0.008, 8.025, -7.115], [0.015, 0.004, -7.072], [3.996, 0.004, -7.073], [8.009, 3.991, -7.053], [4.015, 3.992, -7.054], [4.005, 1.993, -5.657], [4.007, 6.025, -5.69], [4.005, 10.014, -5.686], [0.002, 1.993, -5.657], [0.0, 6.025, -5.69], [0.002, 10.014, -5.687], [6.011, 10.018, -4.25], [6.011, 2.004, -4.25], [6.011, 6.011, -4.25], [2.004, 10.018, -4.25], [2.004, 2.004, -4.25], [2.004, 6.011, -4.25], [6.011, 12.022, -2.834], [6.011, 4.007, -2.834], [6.011, 8.014, -2.834], [2.004, 12.022, -2.834], [2.004, 4.007, -2.834], [2.004, 8.014, -2.834], [0.0, 8.014, -1.417], [0.0, 0.0, -1.417], [0.0, 4.007, -1.417], [4.007, 8.014, -1.417], [4.007, 0.0, -1.417], [4.007, 4.007, -1.417], [0.0, 10.018, 0.0], [0.0, 2.004, 0.0], [0.0, 6.011, 0.0], [4.007, 10.018, 0.0], [4.007, 2.004, 0.0], [4.007, 6.011, 0.0], [2.004, 6.011, 1.417], [2.004, 10.018, 1.417], [2.004, 2.004, 1.417], [6.011, 6.011, 1.417], [6.011, 10.018, 1.417], [6.011, 2.004, 1.417], [2.004, 8.014, 2.834], [2.004, 12.022, 2.834], [2.004, 4.007, 2.834], [6.011, 8.014, 2.834], [6.011, 12.022, 2.834], [6.011, 4.007, 2.834], [4.007, 4.007, 4.25], [4.007, 8.014, 4.25], [4.007, 0.0, 4.25], [0.0, 4.007, 4.25], [0.0, 8.014, 4.25], [0.0, 0.0, 4.25], [3.972, 6.017, 5.635], [4.032, 10.017, 5.679], [4.001, 1.995, 5.642], [-0.021, 6.016, 5.667], [0.036, 10.016, 5.689], [-0.014, 1.998, 5.665], [2.0, 1.868, 7.057], [5.962, 6.157, 7.047], [1.991, 6.15, 7.07], [5.99, 1.819, 7.075], [6.051, 10.019, 7.14], [2.042, 10.036, 7.168], [5.818, 3.998, 8.304], [1.901, 4.011, 8.392], [2.207, 8.007, 8.608], [2.261, 0.031, 8.583], [5.837, 8.022, 8.589], [5.923, 11.98, 8.622], [0.01, 7.785, 9.285], [7.823, 3.981, 9.569], [0.096, 0.066, 9.454], [3.861, 4.02, 9.762], [7.922, 5.854, 11.196], [7.872, 2.183, 11.219], [0.867, 10.125, 11.363], [4.956, 10.008, 11.505], [4.342, 2.293, 11.534], [4.405, 5.664, 11.572], [6.304, 3.95, 12.67], [2.88, 9.885, 12.995], [7.067, 9.855, 13.036], [3.354, 3.983, 13.14], [2.936, 6.957, 13.19], [7.062, 6.996, 13.211], [4.988, 8.363, 13.251], [3.043, 1.025, 13.236], [1.011, 11.624, 13.282], [6.938, 1.033, 13.24], [1.003, 2.628, 13.264], [1.02, 5.304, 13.261], [5.002, 11.498, 13.363], [7.096, 5.317, 15.028], [7.068, 2.675, 15.086], [7.057, 11.394, 15.125], [3.089, 11.449, 15.2], [1.027, 7.049, 15.219], [5.119, 6.887, 15.261], [3.1, 8.504, 15.225], [5.103, 1.068, 15.282], [3.055, 2.512, 15.298], [3.034, 5.488, 15.288], [1.074, 9.981, 15.273], [1.017, 1.012, 15.302], [7.067, 8.574, 15.286], [5.042, 4.004, 15.284], [5.053, 9.975, 15.332], [1.093, 3.984, 15.324], [3.061, 4.005, 17.413], [3.067, 9.992, 17.389], [7.061, 4.015, 17.335], [7.055, 10.027, 17.386], [1.07, 5.549, 17.35], [1.062, 11.516, 17.388], [5.048, 5.542, 17.475], [5.05, 11.541, 17.397], [7.061, 0.992, 17.347], [7.069, 6.981, 17.359], [3.058, 0.975, 17.391], [3.055, 7.022, 17.39], [5.074, 8.441, 17.373], [5.058, 2.485, 17.427], [1.038, 8.476, 17.418], [1.06, 2.473, 17.416], [1.037, 0.985, 19.487], [1.039, 6.971, 19.5], [5.074, 0.981, 19.494], [5.073, 7.055, 19.558], [7.062, 2.534, 19.473], [7.098, 8.549, 19.538], [3.055, 2.491, 19.519], [3.022, 8.529, 19.567], [5.056, 9.972, 19.538], [5.052, 4.001, 19.531], [1.057, 10.018, 19.507], [1.059, 4.018, 19.507], [3.083, 5.515, 19.52], [3.061, 11.468, 19.556], [7.037, 5.473, 19.494], [7.059, 11.453, 19.56], [7.036, 9.999, 21.716], [7.063, 3.982, 21.602], [3.084, 10.004, 21.716], [3.058, 3.987, 21.61], [5.061, 11.543, 21.568], [5.059, 5.58, 21.658], [1.051, 11.546, 21.572], [1.053, 5.564, 21.671], [3.053, 7.027, 21.696], [3.051, 0.97, 21.676], [7.066, 7.025, 21.684], [7.069, 0.978, 21.668], [1.058, 2.43, 21.592], [1.054, 8.47, 21.552], [5.056, 2.444, 21.599], [5.058, 8.41, 21.817]]}, "structure_relaxed_in_r2scan": {"lattice_angstrom": [[8.015, 0.0, 0.0], [0.0, 12.022, 0.0], [3.048, -2.058, 39.571]], "species": ["Al", "Al", "Al", "Al", "Cu", "Cu", "Ti", "Cu", "Cu", "Ti", "Ti", "Cu", "Cu", "Cu", "Cu", "Ti", "Cu", "Cu", "Cu", "Cu", "Cu", "Cu", "Cu", "Al", "Al", "Ti", "Ti", "Al", "Al", "Ti", "Ti", "Se", "Se", "Se", "Se", "Se", "Se", "Se", "Zn", "Zn", "Zn", "Zn", "Zn", "Zn", "Se", "Se", "Se", "Se", "Se", "Se", "Zn", "Zn", "Zn", "Zn", "Zn", "Zn", "Se", "Se", "Se", "Se", "Se", "Se", "Zn", "Zn", "Zn", "Zn", "Zn", "Zn", "Se", "Se", "Se", "Se", "Se", "Se", "Zn", "Zn", "Zn", "Zn", "Zn", "Zn", "Se", "Se", "Se", "Se", "Se", "Se", "Zn", "Zn", "Zn", "Zn", "Zn", "Zn", "Se", "Se", "Se", "Se", "Se", "Se", "Zn", "Zn", "Zn", "Zn", "Zn", "Zn", "Se", "Se", "Se", "Se", "Se", "Se", "Zn", "Zn", "Zn", "Zn", "Zn", "Zn", "Se", "Se", "Se", "Se", "Se", "Se", "Zn", "Zn", "Zn", "Zn", "Se", "Se", "Se", "Se", "Se", "Se", "Ti", "Ti", "Ti", "Ti", "Al", "Al", "Cu", "Al", "Cu", "Zn", "Cu", "Cu", "Cu", "Cu", "Cu", "Cu", "Cu", "Ti", "Ti", "Cu", "Ti", "Cu", "Cu", "Al", "Ti", "Cu", "Al", "Al", "Al", "Ti", "Ti", "Ti", "Ti", "Cu", "Cu", "Cu", "Cu", "Al", "Al", "Al", "Al", "Cu", "Cu", "Cu", "Cu", "Ti", "Ti", "Ti", "Ti", "Cu", "Cu", "Cu", "Cu", "Al", "Al", "Al", "Al", "Cu", "Cu", "Cu", "Cu", "Ti", "Ti", "Ti", "Ti", "Cu", "Cu", "Cu", "Cu", "Al", "Al", "Al", "Al", "Cu", "Cu", "Cu", "Cu"], "cartesian_positions_angstrom": [[6.019, 0.046, -15.963], [6.017, 6.032, -15.897], [2.011, 6.056, -15.921], [2.013, 0.086, -15.792], [7.96, 7.51, -15.912], [4.074, 7.508, -15.919], [2.012, 3.003, -15.834], [4.013, 4.61, -15.778], [8.024, 4.611, -15.783], [6.019, 3.053, -15.733], [6.015, 9.105, -15.747], [8.001, 1.44, -15.573], [0.047, 10.663, -15.572], [3.974, 10.663, -15.567], [4.037, 1.441, -15.574], [2.013, 8.887, -15.55], [6.019, 10.857, -13.899], [6.018, 1.398, -13.882], [2.011, 4.439, -13.925], [2.01, 10.672, -13.818], [2.011, 1.633, -13.804], [6.019, 4.78, -13.811], [6.02, 7.397, -13.841], [4.093, 3.121, -13.63], [7.944, 3.121, -13.631], [0.28, 6.272, -13.651], [3.742, 6.272, -13.657], [7.81, 9.115, -13.574], [4.228, 9.113, -13.572], [0.051, 0.081, -13.227], [3.969, 0.08, -13.23], [2.011, 8.001, -12.888], [4.011, 1.943, -11.405], [8.013, 1.944, -11.404], [7.982, 10.281, -11.361], [4.049, 10.282, -11.362], [7.985, 5.719, -11.287], [4.044, 5.714, -11.29], [2.008, 10.031, -9.97], [2.005, 2.017, -9.946], [6.012, 2.015, -9.939], [6.016, 10.078, -9.905], [2.009, 5.93, -9.938], [6.012, 5.974, -9.9], [2.006, 8.004, -8.591], [6.013, 8.03, -8.564], [2.006, 0.005, -8.528], [6.012, 3.973, -8.472], [6.012, 0.036, -8.487], [2.005, 3.963, -8.473], [4.0, 8.019, -7.125], [0.011, 8.018, -7.126], [0.016, 0.002, -7.077], [3.995, 0.002, -7.077], [8.015, 3.988, -7.059], [4.01, 3.988, -7.059], [4.006, 1.99, -5.656], [4.007, 6.022, -5.692], [4.005, 10.009, -5.688], [0.002, 1.99, -5.656], [0.001, 6.022, -5.692], [0.003, 10.009, -5.689], [6.011, 10.018, -4.25], [6.011, 2.004, -4.25], [6.011, 6.011, -4.25], [2.004, 10.018, -4.25], [2.004, 2.004, -4.25], [2.004, 6.011, -4.25], [6.011, 12.022, -2.834], [6.011, 4.007, -2.834], [6.011, 8.014, -2.834], [2.004, 12.022, -2.834], [2.004, 4.007, -2.834], [2.004, 8.014, -2.834], [0.0, 8.014, -1.417], [0.0, 0.0, -1.417], [0.0, 4.007, -1.417], [4.007, 8.014, -1.417], [4.007, 0.0, -1.417], [4.007, 4.007, -1.417], [0.0, 10.018, 0.0], [0.0, 2.004, 0.0], [0.0, 6.011, 0.0], [4.007, 10.018, 0.0], [4.007, 2.004, 0.0], [4.007, 6.011, 0.0], [2.004, 6.011, 1.417], [2.004, 10.018, 1.417], [2.004, 2.004, 1.417], [6.011, 6.011, 1.417], [6.011, 10.018, 1.417], [6.011, 2.004, 1.417], [2.004, 8.014, 2.834], [2.004, 12.022, 2.834], [2.004, 4.007, 2.834], [6.011, 8.014, 2.834], [6.011, 12.022, 2.834], [6.011, 4.007, 2.834], [4.007, 4.007, 4.25], [4.007, 8.014, 4.25], [4.007, 0.0, 4.25], [0.0, 4.007, 4.25], [0.0, 8.014, 4.25], [0.0, 0.0, 4.25], [3.968, 6.019, 5.629], [4.028, 10.018, 5.675], [3.992, 1.995, 5.636], [-0.03, 6.019, 5.664], [0.034, 10.017, 5.688], [-0.026, 1.996, 5.663], [1.992, 1.866, 7.05], [5.952, 6.159, 7.045], [1.987, 6.159, 7.061], [5.976, 1.826, 7.073], [6.046, 10.023, 7.134], [2.037, 10.039, 7.164], [5.788, 4.006, 8.31], [1.876, 4.017, 8.374], [2.218, 8.013, 8.607], [2.255, 0.031, 8.588], [5.828, 8.026, 8.585], [5.899, 11.985, 8.617], [0.011, 7.783, 9.245], [7.795, 3.981, 9.571], [0.075, 0.14, 9.406], [3.815, 4.003, 9.765], [7.908, 5.854, 11.218], [7.856, 2.184, 11.222], [0.889, 10.136, 11.39], [4.955, 9.984, 11.507], [4.327, 2.277, 11.528], [4.368, 5.693, 11.561], [6.3, 3.963, 12.725], [2.872, 9.852, 12.962], [7.064, 9.887, 13.006], [3.393, 4.0, 13.12], [2.956, 6.941, 13.213], [7.081, 6.997, 13.23], [5.002, 8.349, 13.251], [3.053, 1.049, 13.244], [1.025, 11.645, 13.313], [6.938, 1.013, 13.253], [1.001, 2.584, 13.266], [1.017, 5.299, 13.273], [4.982, 11.519, 13.331], [7.1, 5.312, 15.027], [7.076, 2.672, 15.089], [7.074, 11.39, 15.133], [3.098, 11.438, 15.17], [1.043, 7.045, 15.224], [5.128, 6.877, 15.254], [3.122, 8.522, 15.213], [5.113, 1.079, 15.267], [3.071, 2.521, 15.285], [3.043, 5.478, 15.286], [1.093, 9.978, 15.258], [1.041, 1.018, 15.324], [7.084, 8.597, 15.279], [5.048, 4.005, 15.281], [5.064, 9.983, 15.302], [1.108, 3.979, 15.32], [3.075, 4.005, 17.436], [3.076, 10.001, 17.408], [7.06, 4.015, 17.355], [7.062, 10.032, 17.408], [1.079, 5.532, 17.348], [1.07, 11.507, 17.386], [5.058, 5.546, 17.469], [5.058, 11.543, 17.38], [7.073, 0.991, 17.342], [7.082, 6.985, 17.347], [3.064, 0.977, 17.375], [3.06, 7.025, 17.376], [5.082, 8.45, 17.34], [5.069, 2.476, 17.431], [1.047, 8.488, 17.41], [1.067, 2.497, 17.428], [1.038, 0.988, 19.496], [1.041, 6.975, 19.499], [5.08, 0.972, 19.501], [5.08, 7.057, 19.539], [7.064, 2.514, 19.475], [7.101, 8.549, 19.534], [3.061, 2.462, 19.521], [3.029, 8.521, 19.56], [5.057, 9.977, 19.53], [5.054, 3.997, 19.53], [1.065, 10.018, 19.52], [1.064, 4.017, 19.523], [3.087, 5.535, 19.532], [3.061, 11.486, 19.557], [7.04, 5.485, 19.507], [7.067, 11.459, 19.572], [7.021, 9.995, 21.698], [7.062, 3.974, 21.577], [3.103, 10.0, 21.699], [3.062, 3.979, 21.584], [5.065, 11.553, 21.577], [5.062, 5.576, 21.636], [1.05, 11.535, 21.595], [1.054, 5.551, 21.695], [3.055, 7.03, 21.699], [3.045, 0.961, 21.697], [7.07, 7.029, 21.687], [7.077, 0.971, 21.693], [1.058, 2.434, 21.626], [1.057, 8.477, 21.568], [5.056, 2.433, 21.61], [5.062, 8.396, 21.838]]}}], "notes_on_the_results": {"notes": ["in cells 1, 2, 3 and 4 the two interfaces together are rich in the semiconductor's anions, as the search could choose among a face's endings and add atoms; a real contact with fewer to draw on could have another barrier", "the search could add or remove atoms at the chemical potentials given, as if from a reservoir, and the interface energy includes what that gained; had the two crystals been their only source, with pure elements left over, the same cells would give 1.48 J/m², or less if those elements reacted in turn", "the calculated gap is 0.2 to 0.4 eV narrower than the measured one"]}, "run_times": ["structure search with the learned potential PET-MAD, 5 runs (131 to 212 atoms): 486 to 1,067 s each on 16 vCPUs (AMD EPYC, Intel Xeon).", "r²SCAN relaxation in our DFT code, 2 runs (131 to 174 atoms): 117 to 220 s each on 16 vCPUs (AMD EPYC).", "r²SCAN single point in our DFT code (131 atoms): 1,100 s on 16 vCPUs (AMD EPYC).", "r²SCAN single point in our DFT code, 3 runs (174 to 212 atoms): 207 to 414 s each on 60 vCPUs (Intel Xeon).", "r²SCAN relaxation in our DFT code, 2 runs (209 to 212 atoms): 572 to 807 s each on 60 vCPUs (AMD EPYC, Intel Xeon)."]}